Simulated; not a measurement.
{"material": "P6₃/mmc Ta₄AlC₃(0001) on C2/m Ni₃Sn₄(100)", "family": "joints between two conductors", "design": {"substrate": "Ni3Sn4", "film": "Ta4AlC3", "fit": 1}, "method": "One abrupt interface between two stoichiometric slabs in vacuum, at 0 K, with the film strained to the substrate. Indices are on the axes of each space group's standard setting. Each crystal was relaxed beforehand in r²SCAN+rVV10 in VASP. The learned potential PET-MAD ranked its faces and endings, and with D3 chose the arrangement, and but for magnetic metals and some other magnets set the film's thinning and inner displacements and each slab's far face, which DFT holds as they are. r²SCAN+rVV10 in our DFT code (PAW, 480 eV, dipole correction) relaxed up to 6 Å on each side of the interface, and the same atoms of each slab alone, for up to three pairs of endings. The values are those of the pair with the highest work of separation less the cost of its two cuts, which is the potential's less what the bare slabs gain in DFT.", "check_against_measurements": {"summary": "The works were compared with published values for 30 pairs. The 6 pairs of solid elements, whose values rest on estimated surface energies, were 0.27 J/m² off (root mean square), but the 24 of a metal on a carbide, nitride or boride, mostly measured as liquid drops and then raised by 28% (the median by which the solid metals' calculated surface energies exceed their liquids' measured surface tensions), were 1.3 J/m² too high on average, and their differences hardly beat predicting none (1.15 against 1.26 J/m²). The work functions of 41 faces, nearly all of elements, were 0.31 eV off, and 0.11 eV too low on average. Works between other compounds, and the distance, are unchecked. About a fifth of the library was added after this comparison: most of its magnets, ordered alloys and semimetals, every crystal of over 24 atoms, and those with Pr, Nd or a noble gas.", "properties": {"work of separation": {"bar": "missed, with an error in a change of 1.18 J/m², against a bar of 0.45 and 1.44 for predicting no change", "least_change_taken_as_resolved": "1.45 J/m²"}, "contact potential": {"bar": "missed, with an error in a change of 0.41 eV, against a bar of 0.30 and 0.82 for predicting no change", "least_change_taken_as_resolved": "0.45 eV"}}}, "warnings": ["Nothing tests how far the two crystals would react in time, or whether this interface could be grown. Other faces, endings or oxygen contents can give very different values."], "caution": "Some of these results are doubtful; see the notes after them.", "substrate": {"formula": "Ni3Sn4", "space_group": "C2/m", "lattice_lengths_A": [12.135, 4.041, 5.201], "face": "(100)", "cells_in_the_ending": 1, "outer_planes_before_relaxing": "Ni, Sn at 0.8 Å, Sn at 2.0 Å, Ni at 2.5 Å", "on_the_relaxed_bare_face": "each element's outermost atom lies at a depth of 0.0 Å for Sn and 0.4 Å for Ni", "bare_work_function_eV": 4.46}, "film": {"formula": "Ta4AlC3", "space_group": "P6_3/mmc", "lattice_lengths_A": [3.118, 3.118, 24.13], "face": "(0001)", "cells_in_the_ending": 1, "outer_planes_before_relaxing": "Ta, C at 1.2 Å, Ta at 2.5 Å", "on_the_relaxed_bare_face": "each element's outermost atom lies at a depth of 0.0 Å for Ta, 1.2 Å for C and 10.0 Å for Al", "note": "The lattice lengths are the unstrained crystal's, and the bare levels the strained film's.", "bare_work_function_eV": 4.93}, "fit": "8 cells of Ta₄AlC₃(0001) on 3 of Ni₃Sn₄(100), with [1-100] along [001], in 63.0 Å² and 106 atoms; the film is strained by −2.8% and −3.7% in the plane and +3.1% along its normal", "values": {"work_of_separation_J_per_m2": 3.37, "shortest_distance_across_A": 2.42, "contact_potential_eV": 0.48}, "standard_errors": {"work_of_separation_J_per_m2": 0.08, "contact_potential_eV": 0.04, "shortest_distance_across_A": 0.09}, "definitions": {"work_of_separation_J_per_m2": "The energy to part the interface into two relaxed slabs, with the film still strained.", "shortest_distance_across_A": "The shortest distance between an atom of the substrate and one of the film.", "contact_potential_eV": "The film's work function less the substrate's, on the bare faces that join.", "standard_errors": "Rough allowances for tied endings, a field in a slab, charge in r²SCAN's bands or a semimetal's gap on the k-mesh. They aren't statistical, and leave out the method's own error."}, "search": ["the learned potential PET-MAD, with D3's dispersion, relaxed 96 placings of 6 pairs of endings, and has a work of separation of 3.98 J/m² for this one", "Ni₃Sn₄ ends, before relaxing and in one cell of its face, in Ni, Sn at 0.8 Å, Sn at 2.0 Å, Ni at 2.5 Å", "Ta₄AlC₃ ends, before relaxing and in one cell of its face, in Ta, C at 1.2 Å, Ta at 2.5 Å"], "other_endings": ["in the same DFT with Ni₃Sn₄ ending in Sn, Ni at 0.5 Å, Ni at 1.3 Å, Sn at 1.8 Å, which ranks 0.06 J/m² behind: contact potential +0.56 eV and work of separation 3.22 J/m², with a bare work function of 4.37 eV for Ni₃Sn₄ and Ta–Ni nearest across (its joined cell's furthest atom, of Ni, moved 1.45 Å; less sure, for a rearranged joined cell)", "in the same DFT with Ni₃Sn₄ ending in Sn, Ni at 0.8 Å, Sn at 1.7 Å, Sn at 2.9 Å, which ranks 0.19 J/m² behind: contact potential +0.55 eV and work of separation 3.09 J/m², with a bare work function of 4.39 eV for Ni₃Sn₄ and Ta–Ni nearest across (its joined cell's furthest atom, of Ni, moved 2.99 Å; less sure, for a rearranged joined cell)", "another pair of endings ties with the first, in this ranking or in the potential's alone, so its values could have come first"], "bonding": "shortest distance across 2.42 Å (Ta–Ni, the film's atom first); contacts within 1.17 times their covalent radii and 0.7 Å of both atoms' shortest: Ta–Ni 11.1 per nm² at 2.42–2.86 Å, Ta–Sn 14.3 per nm² at 2.95–3.51 Å", "structure": {"cell_A": [[0.0, 5.201, 0.0], [-12.122, 0.0, 0.0], [0.0, 0.0, 35.84]], "symbols": "Sn Sn Ni Ni Sn Sn Ni Sn Sn Ni Ni Sn Sn Ni Sn Sn Ni Ni Sn Sn Ni Sn Sn Ni Ni Sn Sn Ni Sn Sn Ni Ni Sn Sn Ni Sn Sn Ni Ni Sn Sn Ni Al Ta C Ta C Ta C Ta Al Ta C Ta C Ta C Ta Al Ta C Ta C Ta C Ta Al Ta C Ta C Ta C Ta Al Ta C Ta C Ta C Ta Al Ta C Ta C Ta C Ta Al Ta C Ta C Ta C Ta Al Ta C Ta C Ta C Ta", "substrate_atoms": 42, "positions_from_the_learned_potential_A": [[-6.06, 0.59, 6.67], [-8.09, 3.58, 7.61], [-8.08, 1.03, 8.39], [-6.06, 4.71, 9.12], [-6.06, 2.15, 9.57], [-8.08, 4.99, 10.74], [-6.06, 3.62, 11.61], [-4.03, 2.22, 12.43], [-6.07, 5.12, 13.61], [-6.06, 2.53, 14.09], [-4.04, 1.01, 14.8], [-8.12, 3.62, 15.41], [-6.07, 1.71, 16.55], [-7.76, 0.01, 17.2], [-2.02, 0.59, 6.67], [-4.04, 3.58, 7.61], [-4.04, 1.03, 8.39], [-2.02, 4.71, 9.12], [-2.02, 2.15, 9.57], [-4.04, 4.99, 10.74], [-2.02, 3.62, 11.61], [-0.0, 2.24, 12.48], [-1.99, 5.15, 13.59], [-2.01, 2.55, 14.2], [-0.0, 1.12, 14.93], [-4.01, 3.62, 15.4], [-2.22, 1.3, 16.64], [-4.38, 0.0, 17.2], [-10.1, 0.59, 6.67], [-0.0, 3.58, 7.61], [-0.0, 1.03, 8.39], [-10.1, 4.71, 9.12], [-10.1, 2.15, 9.57], [-0.0, 4.99, 10.74], [-10.1, 3.62, 11.61], [-8.09, 2.22, 12.43], [-10.13, 5.15, 13.59], [-10.12, 2.56, 14.2], [-8.09, 1.01, 14.81], [-0.0, 3.87, 15.51], [-9.92, 1.3, 16.65], [-0.01, 2.24, 17.27], [-6.07, 3.49, 29.17], [-4.56, 2.63, 26.94], [-4.55, 4.37, 25.67], [-6.07, 3.5, 24.35], [-4.56, 2.64, 23.0], [-4.57, 4.37, 21.64], [-6.07, 3.48, 20.24], [-4.52, 2.65, 18.94], [-9.1, 3.49, 29.17], [-7.59, 2.63, 26.94], [-7.58, 4.37, 25.67], [-9.1, 3.5, 24.35], [-7.58, 2.64, 23.0], [-7.56, 4.38, 21.64], [-9.07, 3.5, 20.36], [-7.62, 2.65, 18.94], [-7.59, 0.89, 29.17], [-6.07, 0.03, 26.94], [-6.07, 1.77, 25.67], [-7.58, 0.9, 24.35], [-6.07, 0.05, 23.01], [-6.07, 1.8, 21.63], [-7.59, 0.94, 20.34], [-6.07, 0.06, 19.11], [-0.01, 3.49, 29.17], [-10.62, 2.63, 26.94], [-10.62, 4.37, 25.67], [-0.01, 3.5, 24.35], [-10.61, 2.64, 23.02], [-10.61, 4.38, 21.67], [-0.01, 3.54, 20.37], [-10.62, 2.66, 19.17], [-10.62, 0.89, 29.17], [-9.1, 0.03, 26.94], [-9.1, 1.77, 25.67], [-10.61, 0.9, 24.35], [-9.09, 0.04, 23.01], [-9.1, 1.78, 21.66], [-10.66, 0.92, 20.35], [-9.12, 0.04, 19.18], [-3.04, 3.49, 29.17], [-1.53, 2.63, 26.94], [-1.52, 4.37, 25.67], [-3.04, 3.5, 24.35], [-1.53, 2.64, 23.02], [-1.53, 4.38, 21.67], [-3.07, 3.5, 20.36], [-1.53, 2.66, 19.17], [-1.53, 0.89, 29.17], [-0.01, 0.03, 26.94], [-0.01, 1.77, 25.67], [-1.52, 0.9, 24.35], [-0.01, 0.04, 23.01], [-0.01, 1.79, 21.67], [-1.48, 0.91, 20.35], [-0.01, 0.03, 18.98], [-4.56, 0.89, 29.17], [-3.04, 0.03, 26.94], [-3.04, 1.77, 25.67], [-4.55, 0.9, 24.35], [-3.05, 0.04, 23.01], [-3.04, 1.78, 21.66], [-4.55, 0.94, 20.34], [-3.02, 0.04, 19.18]], "relaxed_positions_A": [[-6.06, 0.59, 6.67], [-8.09, 3.58, 7.61], [-8.08, 1.03, 8.39], [-6.06, 4.71, 9.12], [-6.06, 2.15, 9.57], [-8.08, 4.99, 10.74], [-6.06, 3.62, 11.61], [-4.04, 2.21, 12.43], [-6.06, 5.14, 13.65], [-6.06, 2.56, 14.09], [-4.04, 1.05, 14.83], [-8.14, 3.63, 15.42], [-6.06, 1.8, 16.6], [-7.73, 0.01, 17.22], [-2.02, 0.59, 6.67], [-4.04, 3.58, 7.61], [-4.04, 1.03, 8.39], [-2.02, 4.71, 9.12], [-2.02, 2.15, 9.57], [-4.04, 4.99, 10.74], [-2.02, 3.62, 11.61], [-0.0, 2.23, 12.49], [-2.0, 5.16, 13.6], [-1.99, 2.56, 14.18], [-0.0, 1.1, 14.96], [-3.98, 3.63, 15.42], [-2.19, 1.3, 16.65], [-4.41, 0.01, 17.22], [-10.1, 0.59, 6.67], [-0.0, 3.58, 7.61], [-0.0, 1.03, 8.39], [-10.1, 4.71, 9.12], [-10.1, 2.15, 9.57], [-0.0, 4.99, 10.74], [-10.1, 3.62, 11.61], [-8.09, 2.21, 12.43], [-10.13, 5.16, 13.6], [-10.13, 2.56, 14.18], [-8.09, 1.05, 14.83], [-0.0, 3.85, 15.51], [-9.94, 1.3, 16.65], [-0.0, 2.28, 17.3], [-6.07, 3.52, 29.22], [-4.55, 2.66, 26.98], [-4.55, 4.4, 25.72], [-6.07, 3.53, 24.4], [-4.56, 2.67, 23.05], [-4.56, 4.4, 21.67], [-6.07, 3.53, 20.3], [-4.54, 2.66, 19.07], [-9.1, 3.52, 29.22], [-7.58, 2.66, 26.98], [-7.58, 4.4, 25.72], [-9.1, 3.53, 24.4], [-7.58, 2.67, 23.05], [-7.58, 4.4, 21.67], [-9.08, 3.54, 20.39], [-7.59, 2.66, 19.07], [-7.58, 0.92, 29.22], [-6.07, 0.06, 26.98], [-6.07, 1.8, 25.72], [-7.58, 0.93, 24.4], [-6.07, 0.07, 23.05], [-6.07, 1.82, 21.68], [-7.59, 0.96, 20.38], [-6.07, 0.08, 19.15], [-0.01, 3.52, 29.22], [-10.61, 2.66, 26.98], [-10.61, 4.4, 25.72], [-0.01, 3.53, 24.4], [-10.61, 2.67, 23.06], [-10.62, 4.42, 21.71], [-0.01, 3.56, 20.39], [-10.61, 2.68, 19.2], [-10.61, 0.92, 29.22], [-9.1, 0.06, 26.98], [-9.1, 1.8, 25.72], [-10.61, 0.93, 24.4], [-9.09, 0.07, 23.06], [-9.09, 1.81, 21.7], [-10.64, 0.95, 20.38], [-9.12, 0.06, 19.2], [-3.04, 3.52, 29.22], [-1.52, 2.66, 26.98], [-1.52, 4.4, 25.72], [-3.04, 3.53, 24.4], [-1.52, 2.67, 23.06], [-1.52, 4.42, 21.71], [-3.05, 3.54, 20.39], [-1.53, 2.68, 19.2], [-1.52, 0.92, 29.22], [-0.01, 0.06, 26.98], [-0.01, 1.8, 25.72], [-1.52, 0.93, 24.4], [-0.01, 0.07, 23.06], [-0.01, 1.81, 21.69], [-1.49, 0.95, 20.38], [-0.01, 0.05, 19.09], [-4.55, 0.92, 29.22], [-3.04, 0.06, 26.98], [-3.04, 1.8, 25.72], [-4.55, 0.93, 24.4], [-3.05, 0.07, 23.06], [-3.04, 1.81, 21.7], [-4.54, 0.96, 20.38], [-3.02, 0.06, 19.2]], "largest_force_eV_per_A": 0.033}, "notes_on_the_results": {"warnings": ["The joined cell has rearranged, moving an atom of Ni in Ni₃Sn₄ by 2.3 Å, and another search could end elsewhere.", "Alone, the slab of Ni₃Sn₄ has rearranged, moving an atom of Ni by 2.9 Å. Its bare levels are that slab's, and the work is measured against it."]}, "run_times": ["structure search with the learned potential PET-MAD and D3 (106 atoms): 298 s on 16 vCPUs (AMD EPYC).", "r²SCAN+rVV10 relaxation of a slab in our DFT code, 7 runs (42 to 106 atoms): 56 to 823 s each on 16 vCPUs (AMD EPYC, Intel Xeon).", "r²SCAN+rVV10 single point of a slab in our DFT code, 7 runs (42 to 106 atoms): 54 to 379 s each on 16 vCPUs (AMD EPYC, Intel Xeon)."]}